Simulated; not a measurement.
{"material": "amorphous SiO₂/largely crystalline HfO₂ with an oxide layer of 75% Ba and 25% Gd", "family": "dipole layers between amorphous silica and largely crystalline hafnia", "design": {"dopant": "Gd", "codopant": "Ba", "share": 75}, "added_cations_1e14_per_cm2": {"Ba": 5.44, "Gd": 1.81}, "method": "Learned potentials made this structure. NEP89 quenched the two films, and PET-MAD relaxed them, and then, with every mass set to 25 u, melted the middle of the stack at 5000 K, held it at 3200 K for 4.5 ps, cooled it to 1400 K in 9 ps and then to 100 K, and relaxed it. r²SCAN in VASP at 420 eV (PAW, Γ point, dipole correction) then relaxed it for up to 12 steps, towards 0.12 eV/Å. Atoms tagged 0 stayed where the potentials put them, and those tagged 2 moved as one body. A threshold shift is the vacuum step of a blank, which is the same stack with a layer of HfO₂, less this stack's. The learned potential is poor for open 4f shells, so it melted Y in place of Gd, and only the DFT relaxation tells the two apart. There Gd is trivalent, with its 4f electrons held in the core, so their levels are left out of the gap. Our DFT code has no PAW file of Eu, Gd or Yb with 4f in the core, so VASP calculated these cells. The undoped ones are our DFT code's.", "check_against_measurements": "This method missed its check: for six elements, differences between mean shifts were 0.32 V off, where 0.25 was allowed and predicting no change gives 0.44. That supports a large change's direction, and not its size. The other quantities are unchecked. No measured shift was compared for Ba. Measured with Gd alone, in other stacks: about −0.35 V from a cap of unknown dose, though +0.11 V without the gate's silicon overlayer (Caraveo-Frescas et al., Applied Physics Letters, 2012).", "limits": "There is no silicon channel, gate metal or fixed charge, and the layer was put at the interface by hand. The potentials have no explicit long-range electrostatics. PET-MAD's energies favour large dipoles more than r²SCAN's do, so it probably exaggerates differences between layers. The slab's free faces can set its gap. The melt's height is fixed by an assumed volume for each oxide, which the added thickness mostly repeats.", "note": "This is one small glass. Its step scatters from glass to glass by 0.6 to 1.2 V, depending on the layer, so only the mean of many is a prediction. A state's shares are of its weight inside VASP's PAW spheres, and another division would give other shares.", "zero_of_the_shifts": "The blank only adds HfO₂ to HfO₂, which should shift nothing, yet its vacuum step lies 0.26 ± 0.05 V from that of the stack with no layer, for an unknown cause. So the zero of these shifts is unsure by about that much, and those from the blank were mostly more negative than the measured ones.", "threshold_shift_of_all_cells_V": {"mean": -1.005, "standard_error": 0.079, "cells": 126, "mean_from_the_stack_with_no_layer": -0.74}, "r2SCAN": {"vacuum_step_hafnia_less_silica_eV": 0.058, "slab_gap_eV": 4.111, "highest_filled_state_shares": {"O": 0.94, "Si": 0.0, "Hf": 0.06, "Gd": 0.01, "Ba": 0.0}, "lowest_empty_state_shares": {"O": 0.59, "Si": 0.34, "Hf": 0.0, "Gd": 0.02, "Ba": 0.05}, "threshold_shift_V": -1.684, "largest_force_left_eV_per_angstrom": 0.115, "dopants": {"Ba": {"effective_coordination_number": 6.53, "oxygen_bond_angstrom": 2.768, "share_of_its_oxygens_on_Si": 0.71, "share_of_its_oxygens_on_Hf": 0.34}, "Gd": {"effective_coordination_number": 5.12, "oxygen_bond_angstrom": 2.269, "share_of_its_oxygens_on_Si": 0.55, "share_of_its_oxygens_on_Hf": 0.64}}, "Si_O_Si_bridges": 39, "oxygens_on_one_Si": 18, "O_O_bonds": 0}, "structure_from_the_learned_potentials": {"cell_angstrom": [10.5, 10.5, 30.0], "elements": "O Si O O O O O O O O O O O Si Si Si O O Si Si O O O O Si Si O Si Si O Si O Si O O O O Si O Si Si O O O Si O O O O O Si O O O O O O O Si O Si O Si O O Si Si Si Si O O O O Hf O O O Hf O O O Hf O O Hf O O Hf Hf O O Hf O O O O Hf O O O O Hf Hf O Hf O Hf Hf O Hf O O O Hf O O Hf O O Hf O O O Hf Hf O Hf O O O O Hf Hf O O Hf O O O O O Hf O O O O Gd Ba O O Gd Ba Ba O Ba O Ba O Ba O O", "tags": "10011000111011110011001000001110011011000111110101101001111000011100110012112122211122112221111112212122222121121222112122112111221221122111222111111111111111111", "positions_angstrom": [[5.683, 7.858, 9.439], [8.002, 7.991, 6.345], [7.133, 3.147, 7.716], [6.896, 2.044, 10.16], [0.952, 6.52, 10.806], [8.863, 3.274, 5.808], [6.727, 7.056, 5.958], [1.797, 2.548, 8.795], [3.975, 6.652, 12.791], [6.587, 2.431, 14.271], [2.613, 4.92, 11.066], [3.029, 1.208, 6.881], [1.82, 7.53, 14.311], [3.428, 7.754, 13.903], [5.788, 0.963, 14.43], [4.016, 4.085, 16.795], [7.755, 9.486, 5.683], [6.931, 1.698, 5.459], [6.022, 3.958, 14.614], [3.917, 10.416, 12.214], [6.109, 5.636, 8.091], [7.339, 0.576, 7.819], [0.174, 3.953, 10.296], [2.779, 5.827, 8.697], [5.842, 5.8, 6.504], [6.678, 1.872, 8.586], [9.803, 2.257, 8.264], [6.895, 0.259, 6.261], [4.412, 8.793, 9.725], [2.822, 5.134, 16.594], [0.925, 4.934, 11.39], [10.271, 7.116, 8.476], [10.006, 3.238, 6.945], [7.926, 6.481, 9.763], [4.575, 3.667, 15.319], [5.298, 10.439, 6.263], [5.731, 4.635, 13.127], [10.095, 0.532, 14.699], [10.113, 4.796, 7.391], [2.876, 5.554, 7.097], [8.895, 7.682, 9.134], [0.867, 9.961, 14.811], [9.646, 7.957, 14.742], [4.94, 0.928, 12.991], [5.52, 6.143, 12.437], [10.499, 1.395, 10.652], [8.03, 8.326, 7.93], [0.366, 4.62, 12.825], [1.516, 6.285, 6.512], [2.816, 0.787, 11.505], [0.639, 8.364, 15.201], [4.183, 9.732, 8.428], [0.833, 7.91, 16.747], [0.881, 2.665, 6.296], [4.234, 6.1, 6.373], [5.551, 5.649, 10.788], [3.368, 9.209, 13.134], [4.833, 9.704, 11.01], [2.471, 6.361, 10.181], [3.01, 3.944, 6.903], [10.464, 6.344, 7.052], [6.355, 4.455, 5.689], [4.367, 0.51, 7.466], [8.667, 3.638, 17.266], [9.231, 8.718, 10.282], [6.335, 6.364, 9.523], [2.219, 2.569, 7.215], [7.271, 3.165, 6.103], [0.322, 2.463, 9.548], [3.132, 7.866, 10.206], [9.401, 7.14, 6.046], [5.075, 1.674, 8.369], [5.302, 4.834, 17.516], [9.241, 10.067, 24.113], [1.589, 4.215, 19.873], [3.861, 7.502, 20.915], [5.741, 8.604, 22.72], [0.138, 7.557, 18.7], [2.241, 0.826, 22.533], [2.242, 3.352, 22.721], [7.491, 0.861, 24.489], [7.514, 5.338, 17.43], [3.061, 0.62, 18.994], [7.294, 7.445, 20.78], [7.49, 7.485, 23.009], [3.989, 6.111, 24.481], [7.247, 2.428, 20.907], [1.98, 2.281, 19.415], [2.241, 10.069, 24.114], [3.992, 8.919, 24.541], [9.239, 0.821, 22.53], [5.659, 6.368, 20.427], [9.15, 8.85, 18.922], [7.483, 7.304, 17.181], [0.492, 1.772, 20.74], [4.368, 7.694, 15.174], [6.097, 0.824, 20.53], [3.991, 0.861, 24.484], [2.241, 8.602, 22.722], [3.575, 9.135, 17.62], [5.742, 6.078, 22.528], [2.314, 5.922, 20.459], [3.991, 2.236, 23.014], [9.241, 3.347, 22.725], [5.741, 4.82, 24.11], [7.488, 3.671, 24.54], [3.989, 7.487, 23.011], [9.606, 1.931, 17.132], [7.49, 8.919, 24.536], [4.769, 0.303, 17.616], [5.478, 7.332, 18.738], [0.492, 3.668, 24.54], [9.515, 5.987, 18.178], [5.742, 10.07, 24.113], [9.242, 8.598, 22.722], [0.488, 6.109, 24.49], [7.091, 8.661, 19.003], [9.136, 0.156, 16.006], [9.244, 6.071, 22.529], [3.018, 9.14, 19.551], [2.235, 6.075, 22.531], [3.992, 3.67, 24.539], [9.169, 1.132, 18.85], [9.729, 0.035, 20.305], [0.49, 7.482, 23.015], [0.878, 2.414, 17.801], [5.287, 3.454, 19.399], [2.331, 7.191, 18.844], [0.492, 8.918, 24.541], [7.49, 6.112, 24.481], [7.668, 10.112, 20.479], [2.24, 4.819, 24.113], [7.49, 2.234, 23.015], [0.991, 9.462, 19.812], [5.124, 9.74, 19.693], [0.491, 2.233, 23.014], [5.741, 3.353, 22.719], [10.385, 2.097, 15.087], [7.05, 4.852, 15.454], [0.507, 6.861, 20.673], [5.744, 0.827, 22.532], [9.241, 4.818, 24.113], [0.489, 0.859, 24.485], [9.451, 0.372, 13.233], [6.847, 4.887, 19.448], [4.297, 2.273, 20.756], [7.799, 8.87, 15.696], [8.895, 2.716, 12.256], [4.185, 4.953, 20.207], [4.839, 0.923, 15.723], [3.934, 7.043, 17.159], [0.724, 9.628, 11.623], [9.37, 4.255, 20.224], [5.931, 1.678, 18.64], [4.387, 2.884, 10.902], [6.594, 7.245, 12.726], [0.467, 4.93, 15.514], [6.769, 10.211, 14.323], [7.401, 9.456, 11.839], [3.721, 2.974, 17.961], [6.515, 9.783, 17.39]]}, "structure_after_r2SCAN": {"cell_angstrom": [10.5, 10.5, 30.0], "elements": "O Si O O O O O O O O O O O Si Si Si O O Si Si O O O O Si Si O Si Si O Si O Si O O O O Si O Si Si O O O Si O O O O O Si O O O O O O O Si O Si O Si O O Si Si Si Si O O O O Hf O O O Hf O O O Hf O O Hf O O Hf Hf O O Hf O O O O Hf O O O O Hf Hf O Hf O Hf Hf O Hf O O O Hf O O Hf O O Hf O O O Hf Hf O Hf O O O O Hf Hf O O Hf O O O O O Hf O O O O Gd Ba O O Gd Ba Ba O Ba O Ba O Ba O O", "tags": "10011000111011110011001000001110011011000111110101101001111000011100110012112122211122112221111112212122222121121222112122112111221221122111222111111111111111111", "positions_angstrom": [[5.714, 7.878, 9.408], [8.002, 7.991, 6.345], [7.133, 3.147, 7.716], [6.896, 1.996, 10.16], [0.958, 6.52, 10.8], [8.863, 3.274, 5.808], [6.727, 7.056, 5.958], [1.797, 2.548, 8.795], [4.103, 6.698, 12.646], [6.7, 2.379, 14.106], [2.622, 4.925, 11.065], [3.029, 1.208, 6.881], [1.994, 7.453, 14.201], [3.565, 7.765, 13.788], [5.843, 0.937, 14.262], [4.059, 3.924, 16.53], [7.755, 9.486, 5.683], [6.931, 1.698, 5.459], [6.114, 3.898, 14.437], [3.914, 10.456, 12.144], [6.109, 5.636, 8.091], [7.339, 0.576, 7.819], [0.196, 3.946, 10.294], [2.779, 5.827, 8.697], [5.842, 5.8, 6.504], [6.678, 1.872, 8.586], [9.803, 2.257, 8.264], [6.895, 0.259, 6.261], [4.422, 8.783, 9.706], [2.876, 4.984, 16.356], [0.934, 4.935, 11.389], [10.271, 7.116, 8.476], [10.006, 3.238, 6.945], [7.954, 6.471, 9.735], [4.639, 3.562, 15.048], [5.298, 10.439, 6.263], [5.834, 4.641, 12.993], [10.058, 0.296, 14.504], [10.113, 4.796, 7.391], [2.876, 5.554, 7.097], [8.895, 7.682, 9.134], [0.885, 9.803, 14.617], [9.772, 7.707, 14.546], [4.934, 1.008, 12.865], [5.657, 6.182, 12.379], [10.51, 1.37, 10.638], [8.03, 8.326, 7.93], [0.399, 4.606, 12.827], [1.516, 6.285, 6.512], [2.802, 0.794, 11.417], [0.726, 8.203, 15.036], [4.183, 9.732, 8.428], [0.927, 7.744, 16.573], [0.881, 2.665, 6.296], [4.234, 6.1, 6.373], [5.616, 5.67, 10.749], [3.435, 9.248, 13.093], [4.826, 9.714, 10.963], [2.479, 6.357, 10.183], [3.01, 3.944, 6.903], [10.464, 6.344, 7.052], [6.355, 4.455, 5.689], [4.367, 0.51, 7.466], [8.708, 3.454, 17.021], [9.245, 8.734, 10.25], [6.365, 6.385, 9.496], [2.219, 2.569, 7.215], [7.271, 3.165, 6.103], [0.322, 2.458, 9.552], [3.148, 7.857, 10.176], [9.401, 7.14, 6.046], [5.075, 1.674, 8.369], [5.362, 4.642, 17.25], [9.438, 9.778, 23.81], [1.721, 3.994, 19.564], [4.039, 7.257, 20.625], [5.937, 8.314, 22.417], [0.263, 7.375, 18.515], [2.437, 0.537, 22.23], [2.438, 3.062, 22.418], [7.688, 0.571, 24.186], [7.612, 5.171, 17.25], [3.162, 0.441, 18.758], [7.46, 7.175, 20.46], [7.686, 7.196, 22.706], [4.186, 5.822, 24.178], [7.554, 2.087, 20.654], [2.004, 2.068, 19.052], [2.438, 9.779, 23.811], [4.189, 8.63, 24.238], [9.436, 0.531, 22.227], [5.809, 6.13, 20.157], [9.286, 8.648, 18.704], [7.665, 7.12, 16.942], [0.623, 1.544, 20.437], [4.596, 7.679, 14.993], [6.258, 0.638, 20.239], [4.188, 0.572, 24.182], [2.438, 8.312, 22.419], [3.64, 8.957, 17.405], [5.938, 5.788, 22.225], [2.467, 5.686, 20.179], [4.187, 1.947, 22.711], [9.437, 3.057, 22.422], [5.938, 4.531, 23.807], [7.684, 3.381, 24.237], [4.186, 7.198, 22.708], [9.583, 1.715, 16.874], [7.686, 8.63, 24.233], [4.89, 0.067, 17.388], [5.66, 7.086, 18.461], [0.689, 3.378, 24.237], [9.644, 5.788, 17.953], [5.938, 9.78, 23.81], [9.439, 8.309, 22.419], [0.685, 5.82, 24.187], [7.232, 8.453, 18.716], [9.101, -0.106, 15.781], [9.441, 5.781, 22.226], [3.12, 8.971, 19.334], [2.432, 5.786, 22.228], [4.188, 3.381, 24.236], [9.271, 0.904, 18.586], [9.818, -0.184, 20.06], [0.687, 7.192, 22.712], [0.883, 2.216, 17.467], [5.323, 3.24, 19.062], [2.45, 7.012, 18.62], [0.688, 8.628, 24.238], [7.687, 5.822, 24.178], [7.779, 9.856, 20.191], [2.437, 4.53, 23.81], [7.686, 1.944, 22.712], [1.102, 9.25, 19.586], [5.254, 9.556, 19.397], [0.688, 1.944, 22.711], [5.937, 3.064, 22.416], [10.289, 1.888, 14.823], [7.151, 4.787, 15.263], [0.674, 6.638, 20.442], [5.94, 0.538, 22.229], [9.438, 4.529, 23.81], [0.685, 0.569, 24.182], [9.436, 0.128, 13.031], [6.928, 4.604, 19.18], [4.538, 2.038, 20.489], [7.722, 8.526, 15.251], [9.066, 2.675, 12.395], [4.308, 4.732, 19.947], [4.915, 0.86, 15.559], [4.06, 6.871, 16.94], [0.781, 9.543, 11.534], [9.489, 4.002, 19.981], [6.047, 1.483, 18.347], [4.408, 2.928, 10.925], [6.74, 7.282, 12.706], [0.436, 4.882, 15.545], [6.784, 10.176, 14.062], [7.395, 9.697, 11.577], [3.754, 2.799, 17.678], [6.57, 9.508, 17.076]]}, "run_times": ["melt and quench of 2 cells with the learned potential PET-MAD, 64 runs (161 atoms): 1,948 to 7,378 s each on 4 vCPUs (AMD EPYC, Intel Xeon).", "r²SCAN relaxation in VASP, 126 runs (161 atoms): 1,208 to 7,001 s each on 16 vCPUs (AMD EPYC, Intel Xeon).", "HSE06 single point in VASP, 4 runs (161 atoms): 1,937 to 2,268 s each on 16 vCPUs (AMD EPYC)."]}